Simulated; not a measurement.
{"formula": "Tb6Er2YSc3", "space_group": "C2/m", "property": "vacancy", "of": {"defect": "Tb vacancy", "charge": 0}, "method": {"name": "r²SCAN supercell, relaxed in a fixed cell", "program": "our DFT code", "known_error": "In 25 pure metals the vacancy's energy was 0.3 eV from the measured one on average and up to 1.1 eV off; no alloy or metallic compound was checked, and of magnetic compounds only two oxides, whose O vacancies were 0.3 and 0.9 eV too high."}, "notes": ["An element's sites are numbered in the order in which the structure lists them.", "The remaining notes are on the crystal's structure and ground state.", "Tb and Er are calculated as trivalent, with their 4f electrons held in the core, so those moments and levels are left out. Their PAW files are pslibrary's, regenerated with an added f projector that was set by agreement with VASP."], "caution": "Some of these results are doubtful; see the notes after them.", "values": {"formation_energy_with_its_atom_put_in_its_element_eV": null, "element_as": null, "change_of_net_moment_without_4f_moments_muB": null}, "structure": {"cell": {"a": 6.079, "b": 10.52, "c": 11.572, "beta": 100.04}, "sites": [["Tb", "4i", 0.2485, 0, 0.7412], ["Tb", "8j", 0.2466, 0.3327, 0.7413], ["Er", "4g", 0, 0.3333, 0], ["Y", "2a", 0, 0, 0], ["Sc", "2d", 0, 0.5, 0.5], ["Sc", "4h", 0, 0.1667, 0.5]], "relaxed_in": "r²SCAN", "starting_structure": "a calculated one from the Alexandria database"}, "ground_state": {"method": "r²SCAN", "program": "our DFT code", "energy_above_hull_meV_per_atom": 77, "magnetic_order_without_4f_moments": "ferrimagnetic", "kind_of_order_is_decided_in_this_method": false}, "notes_on_the_results": {"notes": ["Those differ slightly, which adds to the error of any difference between the runs, and can by itself fail a check.", "Its energy isn't settled. Its run on the final, finer k-points didn't finish, which leaves only its energy on the relaxation's. The crystal itself has a lower form, into which the defect lets it relax. With the atom put back, the supercell of 48 atoms relaxes to 16 meV per atom under the crystal, or 0.79 eV in all. There Tb has moved furthest, by 0.02 Å, and to within 0.1 Å the space group is C2/m. It changes the moments of atoms over 5.9 Å away by up to 0.5 μB, so the supercell has left the crystal's magnetic state. In a supercell of 48 atoms that repeats every 12.1 Å, the calculation gave 1.24 eV for the vacancy on Tb1, against hcp Tb (space group P6_3/mmc; taken without spin, though weak 5d moments would lower that metal by about 20 meV per atom in r²SCAN with 4f frozen). The cell's net moment changed by −3.75 μB. A lone vacancy's energy in this crystal may be very different, so nothing here counts as a value. A learned potential (PET-OMat) gave DFT its first guess.", "The remaining notes are on the crystal's structure and ground state.", "The magnetic order is undecided, since the lowest states are too close to rank with confidence. DFT often gives a metal weak moments, outside its 4f shells, that the real one lacks, so this one's may not be real."]}, "run_times": {"this_property": ["The learned potential PET-OMat, relaxations of a supercell with a vacancy (47 atoms, 2 defect positions): 24 s on 16 vCPUs (AMD EPYC).", "Our DFT code, r²SCAN relaxation in a fixed cell, 5 runs (18 k-points, spin-polarised): from 11 min (47 atoms, 4 steps) to 38 min (48 atoms, 8 steps) on 16 vCPUs (Intel Xeon), summing to 2.0 h.", "Our DFT code, r²SCAN single point, 3 runs (spin-polarised): from 1.9 min (12 atoms, 72 k-points) to 43 min (47 atoms, 18 k-points) on 16 vCPUs (Intel Xeon), summing to 53 min.", "Our DFT code, r²SCAN single point, with its SCF unconverged (47 atoms, 18 k-points, spin-polarised): 24 min on 16 vCPUs (Intel Xeon).", "Our DFT code, r²SCAN single point, with its SCF unconverged, 2 runs (47 atoms, 5×5×5 k-mesh, spin-polarised): 3.0 to 3.4 h each on 32 vCPUs (Intel Xeon).", "Our DFT code, r²SCAN single point (47 atoms, 18 k-points, spin-polarised): 58 min on 32 vCPUs (Intel Xeon).", "Our DFT code, r²SCAN single point, unfinished (47 atoms, 5×5×5 k-mesh, spin-polarised): 5.0 h on 16 vCPUs (Intel Xeon).", "Our DFT code, r²SCAN single point, out of memory (47 atoms, 5×5×5 k-mesh, spin-polarised): 4 s on 32 vCPUs (Intel Xeon).", "Our DFT code, r²SCAN relaxation in a fixed cell (48 atoms, 18 k-points, spin-polarised, 4 steps): 91 min on 16 vCPUs (Intel Xeon).", "Together these used 394 vCPU-hours.", "Its runs, timed or not, include those on the perfect crystal, but not any shared ones behind its element's energy."]}}